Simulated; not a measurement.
{"what": "Modifying a surface, as before an etch: OH replaced by Br, on hydroxylated monoclinic HfO₂(001), with 7.6 bridging OH per nm²", "coverage": "2 exchanges in the cell, which is 1.9 per nm², or 1/2 for each (1×1) cell of the unreconstructed face", "series": "The coverage changes, through 1, 2, 4, 6 and 8 in the cell.", "method": "Plane-wave PAW DFT in our DFT code, with a smooth cutoff centred on 570 eV, a Γ-centred 2×2 mesh, a dipole correction, and Gaussian smearing of 0.02 eV, extrapolated to zero. Slabs and gases were relaxed in r²SCAN+rVV10. RPBE, rev-vdW-DF2 and HSE06 are single points on the r²SCAN+rVV10 structures and lattice, and of those only rev-vdW-DF2 has dispersion. The cell keeps the untreated lattice, so a modified layer can be strained. Energies have no zero-point, thermal or spin–orbit terms, and none is a barrier. Each slab's energy had a search for lower electronic states, spin-polarised ones included (a lighter one in HSE06). Each gas is the lowest of a few shapes, in each functional's own lowest spin, which needn't be the measured ground state.", "starting_surface": "Hf₃₂H₁₆O₇₂, over 105.5 Å². The slab was cut from the bulk crystal, with 4 trilayers, of which the lowest is held. Water was split on it, at places that were sought with the learned potential PET-MAD and ranked in r²SCAN+rVV10. Its back has the same ending, which is held too.", "search": "Basin hopping with short anneals, on the learned potentials PET-MAD-XS and PET-MAD-S (1.6), which have no spin, tried 7,046 structures, with the added atoms on the surface, in its bonds and beneath it. The lowest structures on like materials and with other added elements were also tried here, first on a learned potential. The structure shown was missed by this coverage's own search, and made from the lowest with another element in the added one's place. The surface's own atoms could move, but none was added or lost beyond the exchange, which fixes only the net composition. A structure didn't count if a molecule had come off (but for a hydride that hydrogen bonds hold), if two like added atoms had bonded, if one lay among the held atoms, or if it stood over 6 Å above the starting top. DFT calculated 17 of them and relaxed 16, with PET-MAD-S choosing the optimiser's steps. The lowest in this cell needn't be the real surface's form, nor one that it can reach.", "known_errors": "This surface's values haven't been checked against measurements. On elemental metals, r²SCAN+rVV10 overbound 14 measured adatoms by a mean 12% of their bonds (0.41 eV), and RPBE erred by 5%. Against nine measured enthalpies of reactions among main-group gases, the bare electronic energies were off by a mean 2% (0.16 eV) in r²SCAN+rVV10, 8% in RPBE, 5% in rev-vdW-DF2 and 2% in HSE06. Against four of tungsten's fluorides, which also lack spin–orbit coupling, r²SCAN+rVV10 overbound by a mean 7% (0.9 eV). Removal energies haven't been checked against measurements, and aren't etch rates. They can jump by several eV between coverages, with how well the hole heals. Of about 1,600 whose remaining atoms another calculation also reached, a fifth were over 10% lower with the rest in its lowest known form. RPBE's removal energies can be far below the others'. In one test each on Si, TiN and HfO₂, relaxing the slabs in RPBE at its own volume raised them by 1, 5 and 19% (up to 0.65 eV), which closed under a fifth of that difference. A second search, twice as hard and from another seed, ended over 0.05 eV a cell above or below the first in 3 of 78 plain overlayers, and in 33 of 76 rebuilt layers. Those 33 differed by a median 3% of the mean reaction energy (0.04 eV), and four by over 10%. On the same structures and one k-point, VASP differed from our DFT code by a mean 0.7% in both 173 reaction energies (0.01 eV) and 100 removal energies (0.03 eV).", "lowest_structure_in_r²SCAN+rVV10": "The added atoms lie on the surface, and break none of its back bonds.", "reaction_energies_eV (negative is downhill)": [{"reaction": "OH(surface) + HBr(g) → Br(surface) + H₂O(g)", "mean_from_the_starting_surface": {"r²SCAN+rVV10": -0.03, "RPBE": -0.19, "rev-vdW-DF2": -0.04, "HSE06": -0.11}, "methods_on_its_sign": "too near zero to tell", "mean_from_1_to_2_in_the_cell": {"r²SCAN+rVV10": -0.05, "RPBE": -0.14, "rev-vdW-DF2": -0.03, "HSE06": -0.16}}, {"reaction": "OH(surface) + 1/2 Br₂(g) → Br(surface) + 1/2 O₂(g) + 1/2 H₂(g)", "mean_from_the_starting_surface": {"r²SCAN+rVV10": 1.93, "RPBE": 1.7, "rev-vdW-DF2": 1.94, "HSE06": 1.96}, "methods_on_its_sign": "they agree"}], "the_modified_layer": {"about": "All in r²SCAN+rVV10, as means over each group. For the surface's own atoms, two numbers are the values before and after the modification. Bonds are judged by distance. A back bond joins two of the starting surface's atoms, other than H and terminal groups, and counts as broken once it's 25% longer or another atom has gone into it. ICOHP (more negative for a stronger covalent bond, and not a bond energy) and the bond order ICOBI come from our DFT code's own, still provisional projection, and compare only between bonds of the same elements. Bader's charges are left out where their basins are in doubt. Löwdin's depend on the projection, and show only trends.", "added_atoms": [{"atoms": "2 Br, bonded to 1 Hf", "height_over_those_Å": 2.45, "Bader_charge_e": -0.68, "Löwdin_charge_e": -0.4, "Br–Hf": {"length_Å": 2.681, "ICOHP_eV": -3.66, "ICOBI": 0.66}}], "lowest_and_highest_added_atom_over_the_starting_top_Å": [0.81, 0.81], "mean_distance_to_the_nearest_like_added_atom_Å": {"Br": 5.09}, "the_surface's_atoms": [{"atoms": "2 Hf, bonded to 1 Br of the added atoms", "rise_Å": 0.04, "Bader_charge_e": [2.69, 2.65], "change_of_Löwdin_charge_e": -0.06, "back_bonds_an_atom": {"before": 6.0, "kept": 5.0, "lost_in_the_exchange": 1.0}, "kept_back_bonds": {"to": "O", "length_Å": [2.086, 2.098], "ICOHP_eV": [-5.16, -5.04], "ICOBI": [0.639, 0.628]}}], "broken_back_bonds_in_the_cell": 0}, "levels_eV": {"about": "The edges are the highest filled and lowest empty levels on the mesh, from the vacuum over the top face. The whole slab's are often states of its untreated back, so the upper half's take only levels with a third or more of their weight above about the starting slab's middle, and can jump by 1 eV or more as a level crosses that share. They are a thin slab's, which may be surface states, and aren't the bulk's ionisation energy or electron affinity.", "edges": {"r²SCAN+rVV10": {"before": {"whole_slab": [-7.09, -2.26], "upper_half": [-7.09, -2.26]}, "after": {"whole_slab": [-6.86, -2.69], "upper_half": [-6.86, -2.69]}}, "HSE06": {"before": {"whole_slab": [-7.82, -1.85], "upper_half": [-7.85, -1.85]}, "after": {"whole_slab": [-7.4, -2.28], "upper_half": [-7.4, -2.28]}}}, "rise_of_the_vacuum_level_over_the_held_atoms'_potential": {"r²SCAN+rVV10": 0.42, "RPBE": 0.44, "rev-vdW-DF2": 0.38, "HSE06": 0.42}}, "other_structures": {"others_that_r²SCAN+rVV10_relaxed_to_within_0.01_to_0.2_eV_a_cell": 4, "some_with_other_sites_or_bonds (which needn't be the next lowest)": [{"r²SCAN+rVV10_energy_above_this_one_eV_a_cell": 0.21, "added_atoms": "2 Br bonded to 1 Hf. Broken bonds of the surface's own: 1."}]}, "structure": {"about": "Relaxed in r²SCAN+rVV10, in Cartesian Å, and without its 78 deepest atoms.", "cell": [[10.179, 0.0, 0.0], [0.0, 10.368, 0.0], [0.0, 0.0, 31.0]], "added": ["Br 8.67 4.35 14.28", "Br 3.58 4.35 14.28"], "others": ["H 7.65 6.75 13.69", "H 2.56 6.75 13.69", "H 3.02 2.26 13.53", "H 8.11 2.26 13.53", "H 1.99 9.84 13.50", "H 7.07 9.84 13.50", "O 7.78 9.35 13.06", "O 2.69 9.35 13.06", "O 7.77 1.71 12.79", "O 2.68 1.71 12.79", "O 7.66 6.69 12.73", "O 2.57 6.69 12.72", "O 0.33 9.49 12.22", "O 5.42 9.49 12.22", "O 5.72 4.38 12.05", "O 0.63 4.38 12.05", "Hf 9.08 5.36 11.83", "Hf 3.98 5.36 11.83", "Hf 8.93 0.16 11.79", "Hf 3.84 0.16 11.79", "Hf 1.59 8.13 11.52", "Hf 6.68 8.13 11.52", "Hf 6.64 2.84 11.38", "Hf 1.56 2.84 11.38", "O 10.16 6.90 11.20", "O 5.07 6.90 11.20", "O 10.14 1.69 11.14", "O 5.05 1.69 11.14", "O 8.33 3.90 10.57", "O 3.24 3.90 10.57", "O 8.28 9.09 10.47", "O 3.19 9.09 10.47", "O 2.77 6.41 10.22", "O 7.86 6.41 10.22", "O 7.80 1.22 10.19", "O 2.71 1.22 10.19", "O 0.88 8.68 9.58", "O 5.97 8.68 9.58"]}, "second_search": {"method": "A random sample of series was searched again, twice as hard and from another seed, with the same DFT.", "lowest_structure_in_r²SCAN+rVV10": "The added atoms lie on the surface, and break none of its back bonds.", "mean_energy_of OH(surface) + HBr(g) → Br(surface) + H₂O(g), eV": {"r²SCAN+rVV10": -0.01, "RPBE": -0.03, "rev-vdW-DF2": 0.0}, "rise_of_the_vacuum_level_eV": {"r²SCAN+rVV10": 0.38, "RPBE": 0.4, "rev-vdW-DF2": 0.35}}, "run_times": ["r²SCAN+rVV10 relaxation of the starting surface in our DFT code, with other functionals' single points (120 atoms): 681 s on 16 vCPUs (AMD EPYC).", "r²SCAN+rVV10 relaxations of a gas in our DFT code, with other functionals' single points, 5 runs (2 to 3 atoms): 29 to 800 s each on 8 vCPUs (AMD EPYC).", "relaxations with the treatment undone, on the learned potential PET-MAD-S (1.6): 178 s on 16 vCPUs (AMD EPYC).", "HSE06 single points in our DFT code, from r²SCAN+rVV10's states (120 atoms): 62 s on one H200.", "basin hopping on the learned potentials PET-MAD-XS and PET-MAD-S (1.6), 4 runs (118 atoms): 871 to 3,093 s each on 16 vCPUs (AMD EPYC, Intel Xeon).", "r²SCAN+rVV10 relaxations of a coverage's candidates in our DFT code, with other functionals' single points, 3 runs (118 atoms): 842 to 3,654 s each on 16 vCPUs (AMD EPYC).", "relaxations with a learned potential, and not DFT, 2 runs (118 atoms): 2 s each on one shared H100.", "a look for atoms to remove, on the learned potential PET-MAD-S (1.6): 1 s on 16 vCPUs (AMD EPYC).", "HSE06 single points in our DFT code, from r²SCAN+rVV10's states (118 atoms): 57 s on one H100."]}